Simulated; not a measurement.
{"material": "amorphous SiO₂/largely crystalline HfO₂ with an oxide layer of 50% Gd and 50% Ge", "family": "dipole layers between amorphous silica and largely crystalline hafnia", "design": {"dopant": "Ge", "codopant": "Gd", "share": 50}, "added_cations_1e14_per_cm2": {"Gd": 3.63, "Ge": 3.63}, "method": "Learned potentials made this structure. NEP89 quenched the two films, and PET-MAD relaxed them, and then, with every mass set to 25 u, melted the middle of the stack at 5000 K, held it at 3200 K for 4.5 ps, cooled it to 1400 K in 9 ps and then to 100 K, and relaxed it. r²SCAN in VASP at 420 eV (PAW, Γ point, dipole correction) then relaxed it for up to 12 steps, towards 0.12 eV/Å. Atoms tagged 0 stayed where the potentials put them, and those tagged 2 moved as one body. A threshold shift is the vacuum step of a blank, which is the same stack with a layer of HfO₂, less this stack's. The learned potential is poor for open 4f shells, so it melted Y in place of Gd, and only the DFT relaxation tells the two apart. There Gd is trivalent, with its 4f electrons held in the core, so their levels are left out of the gap. Our DFT code has no PAW file of Eu, Gd or Yb with 4f in the core, so VASP calculated these cells. The undoped ones are our DFT code's.", "check_against_measurements": "This method missed its check: for six elements, differences between mean shifts were 0.32 V off, where 0.25 was allowed and predicting no change gives 0.44. That supports a large change's direction, and not its size. The other quantities are unchecked. Measured with Gd alone, in other stacks: about −0.35 V from a cap of unknown dose, though +0.11 V without the gate's silicon overlayer (Caraveo-Frescas et al., Applied Physics Letters, 2012). No measured shift was compared for Ge.", "limits": "There is no silicon channel, gate metal or fixed charge, and the layer was put at the interface by hand. The potentials have no explicit long-range electrostatics. PET-MAD's energies favour large dipoles more than r²SCAN's do, so it probably exaggerates differences between layers. The slab's free faces can set its gap. The melt's height is fixed by an assumed volume for each oxide, which the added thickness mostly repeats.", "note": "This is one small glass. Its step scatters from glass to glass by 0.6 to 1.2 V, depending on the layer, so only the mean of many is a prediction. A state's shares are of its weight inside VASP's PAW spheres, and another division would give other shares.", "zero_of_the_shifts": "The blank only adds HfO₂ to HfO₂, which should shift nothing, yet its vacuum step lies 0.26 ± 0.05 V from that of the stack with no layer, for an unknown cause. So the zero of these shifts is unsure by about that much, and those from the blank were mostly more negative than the measured ones.", "threshold_shift_of_all_cells_V": {"mean": -0.28, "standard_error": 0.069, "cells": 125, "mean_from_the_stack_with_no_layer": -0.024}, "r2SCAN": {"vacuum_step_hafnia_less_silica_eV": -1.103, "slab_gap_eV": 4.236, "highest_filled_state_shares": {"O": 0.9, "Si": 0.0, "Hf": 0.03, "Ge": 0.02, "Gd": 0.05}, "lowest_empty_state_shares": {"O": 0.15, "Si": 0.0, "Hf": 0.85, "Ge": 0.0, "Gd": 0.0}, "threshold_shift_V": 0.096, "largest_force_left_eV_per_angstrom": 0.201, "dopants": {"Gd": {"effective_coordination_number": 5.48, "oxygen_bond_angstrom": 2.315, "share_of_its_oxygens_on_Si": 0.35, "share_of_its_oxygens_on_Hf": 0.55}, "Ge": {"effective_coordination_number": 3.93, "oxygen_bond_angstrom": 1.747, "share_of_its_oxygens_on_Si": 0.21, "share_of_its_oxygens_on_Hf": 0.5}}, "Si_O_Si_bridges": 43, "oxygens_on_one_Si": 10, "O_O_bonds": 0}, "structure_from_the_learned_potentials": {"cell_angstrom": [10.5, 10.5, 29.0], "elements": "O Si O Si O O O O O O Si O Si O O O O Si O Si O O O Si O O Si O O O O Si Si Si O O Si O Si O O O O O O O Si Si Si O Si O Si Si O Si O O O O Si O Si Si O O O O O O Si O O Hf O O Hf Hf Hf Hf O Hf O O Hf O Hf Hf Hf Hf O Hf O O O Hf O O Hf Hf O O O O O O O O O O O Hf Hf O O O O O Hf O Hf Hf O Hf Hf O O O Hf O O O O O O O Hf O O O O O O O O O Ge O O O O O O Gd O O Gd Ge Gd O O Ge Gd Ge O O", "tags": "0111001110100100101001000110011000001110001100011101000001111011111110112112122221121222211112211221122221221212112122212112111222211211111212111111111111111111111111", "positions_angstrom": [[3.092, 1.121, 7.493], [9.769, 10.013, 12.575], [5.314, 6.224, 9.64], [5.994, 7.542, 10.318], [2.183, 6.984, 5.701], [3.866, 6.94, 7.742], [1.974, 2.343, 9.499], [10.222, 8.284, 9.68], [6.457, 9.412, 12.672], [9.058, 6.115, 8.411], [5.109, 9.775, 11.829], [5.565, 9.463, 7.334], [1.804, 0.98, 8.458], [1.878, 7.936, 10.994], [3.583, 2.873, 5.679], [0.832, 9.074, 6.34], [8.512, 1.823, 10.289], [8.568, 6.41, 6.9], [1.804, 10.105, 9.326], [7.041, 9.083, 7.896], [3.903, 4.361, 7.976], [8.941, 8.691, 12.224], [1.005, 6.893, 8.013], [4.42, 4.039, 6.461], [9.868, 6.897, 6.011], [6.945, 7.088, 11.568], [5.545, 2.202, 10.946], [9.535, 0.22, 5.332], [8.294, 2.97, 7.961], [1.754, 3.907, 11.836], [4.801, 8.489, 10.876], [8.001, 0.454, 5.865], [0.483, 0.132, 6.067], [3.167, 1.306, 5.888], [6.786, 10.088, 5.127], [8.024, 4.979, 6.278], [6.575, 5.028, 19.138], [8.213, 4.436, 10.298], [9.394, 4.741, 11.394], [7.524, 7.674, 7.142], [7.779, 2.079, 5.686], [0.487, 0.898, 7.513], [6.914, 8.577, 9.42], [0.023, 5.605, 10.359], [7.997, 10.326, 7.394], [5.934, 3.531, 6.668], [3.774, 6.914, 6.098], [7.813, 3.051, 9.488], [2.638, 3.473, 10.558], [3.876, 9.967, 12.81], [7.532, 3.424, 6.61], [2.122, 6.68, 18.088], [3.947, 5.738, 8.849], [5.308, 9.598, 5.737], [4.627, 8.132, 5.386], [0.841, 7.464, 6.489], [4.285, 0.281, 5.32], [6.21, 2.816, 9.583], [4.111, 2.94, 11.064], [8.78, 0.775, 12.695], [8.328, 2.077, 11.893], [4.343, 5.45, 5.634], [10.338, 6.748, 9.153], [7.482, 8.143, 12.72], [5.331, 0.599, 10.902], [4.81, 5.358, 15.464], [2.102, 4.474, 15.912], [2.905, 5.142, 10.016], [0.128, 8.498, 16.237], [1.712, 0.873, 5.255], [1.01, 9.113, 10.353], [9.378, 3.294, 12.205], [3.696, 3.028, 21.867], [6.537, 8.474, 18.407], [2.462, 4.859, 20.309], [8.897, 8.274, 23.821], [0.886, 8.309, 18.256], [10.194, 3.023, 23.449], [2.282, 8.276, 22.348], [4.946, 3.024, 23.451], [6.417, 10.024, 22.059], [1.314, 1.122, 18.446], [5.254, 10.145, 18.348], [8.946, 6.523, 21.863], [3.758, 9.774, 19.688], [8.897, 1.276, 23.821], [10.194, 6.523, 23.449], [10.195, 10.022, 23.45], [7.531, 1.274, 22.345], [3.614, 3.208, 19.624], [2.448, 8.205, 20.196], [9.266, 2.847, 19.82], [7.952, 9.801, 17.907], [8.946, 10.022, 21.864], [3.648, 8.276, 23.824], [5.45, 1.286, 17.027], [0.902, 1.245, 16.488], [3.647, 4.78, 23.825], [2.281, 4.777, 22.349], [3.538, 6.414, 19.628], [2.514, 1.453, 14.051], [0.838, 4.774, 23.871], [3.647, 1.277, 23.824], [8.897, 4.775, 23.822], [1.169, 6.526, 22.06], [10.102, 6.641, 17.926], [8.948, 3.024, 21.863], [6.09, 8.273, 23.869], [2.396, 9.861, 18.224], [6.419, 3.023, 22.06], [10.134, 4.606, 16.231], [4.945, 10.023, 23.45], [0.982, 4.951, 17.761], [7.653, 8.558, 20.2], [6.09, 1.273, 23.872], [9.423, 2.217, 15.008], [1.168, 3.024, 22.062], [1.168, 10.026, 22.061], [7.532, 4.774, 22.346], [2.846, 1.225, 20.048], [2.281, 1.275, 22.35], [9.198, 6.478, 19.715], [1.814, 3.097, 18.435], [7.531, 8.274, 22.346], [8.429, 3.332, 16.239], [7.889, 1.297, 20.205], [5.084, 2.343, 18.733], [3.696, 10.025, 21.866], [4.945, 6.523, 23.449], [6.418, 6.523, 22.059], [3.697, 6.526, 21.865], [7.736, 4.429, 20.123], [6.633, 4.513, 17.562], [0.839, 8.274, 23.873], [10.357, 10.163, 18.209], [7.255, 1.67, 16.384], [8.978, 10.112, 19.738], [0.952, 7.185, 13.966], [7.293, 6.499, 18.949], [0.839, 1.273, 23.873], [4.878, 7.96, 19.512], [6.09, 4.772, 23.871], [5.184, 5.012, 19.938], [10.407, 9.936, 14.098], [7.745, 7.53, 14.165], [6.324, 7.388, 16.722], [3.775, 4.275, 16.389], [7.651, 5.034, 15.273], [4.87, 0.167, 15.475], [9.719, 5.7, 12.655], [10.208, 8.245, 19.897], [0.02, 1.307, 20.043], [2.648, 9.237, 15.113], [1.082, 2.684, 14.913], [3.712, 4.788, 18.064], [10.253, 4.703, 19.519], [9.435, 6.378, 14.786], [1.068, 8.722, 14.776], [9.348, 0.292, 16.289], [0.42, 10.157, 11.471], [9.259, 2.524, 17.875], [3.524, 0.12, 14.403], [1.517, 6.136, 12.025], [6.34, 5.763, 16.178], [4.229, 2.643, 16.16], [6.73, 2.451, 12.104]]}, "structure_after_r2SCAN": {"cell_angstrom": [10.5, 10.5, 29.0], "elements": "O Si O Si O O O O O O Si O Si O O O O Si O Si O O O Si O O Si O O O O Si Si Si O O Si O Si O O O O O O O Si Si Si O Si O Si Si O Si O O O O Si O Si Si O O O O O O Si O O Hf O O Hf Hf Hf Hf O Hf O O Hf O Hf Hf Hf Hf O Hf O O O Hf O O Hf Hf O O O O O O O O O O O Hf Hf O O O O O Hf O Hf Hf O Hf Hf O O O Hf O O O O O O O Hf O O O O O O O O O Ge O O O O O O Gd O O Gd Ge Gd O O Ge Gd Ge O O", "tags": "0111001110100100101001000110011000001110001100011101000001111011111110112112122221121222211112211221122221221212112122212112111222211211111212111111111111111111111111", "positions_angstrom": [[3.092, 1.121, 7.493], [9.614, 9.989, 12.391], [5.299, 6.226, 9.642], [5.93, 7.576, 10.303], [2.183, 6.984, 5.701], [3.866, 6.94, 7.742], [1.948, 2.347, 9.474], [10.198, 8.307, 9.607], [6.291, 9.495, 12.605], [9.058, 6.115, 8.411], [4.983, 9.859, 11.7], [5.565, 9.463, 7.334], [1.804, 0.98, 8.458], [1.819, 7.943, 10.971], [3.583, 2.873, 5.679], [0.832, 9.074, 6.34], [8.414, 1.828, 10.268], [8.568, 6.41, 6.9], [1.826, 10.096, 9.3], [7.041, 9.083, 7.896], [3.903, 4.361, 7.976], [8.77, 8.681, 12.038], [1.005, 6.893, 8.013], [4.42, 4.039, 6.461], [9.868, 6.897, 6.011], [6.753, 7.116, 11.636], [5.494, 2.285, 10.903], [9.535, 0.22, 5.332], [8.294, 2.97, 7.961], [1.642, 3.89, 11.79], [4.722, 8.571, 10.734], [8.001, 0.454, 5.865], [0.483, 0.132, 6.067], [3.167, 1.306, 5.888], [6.786, 10.088, 5.127], [8.024, 4.979, 6.278], [5.972, 5.058, 18.759], [8.232, 4.438, 10.315], [9.42, 4.724, 11.405], [7.524, 7.674, 7.142], [7.779, 2.079, 5.686], [0.487, 0.898, 7.513], [6.918, 8.561, 9.419], [0.009, 5.65, 10.393], [7.997, 10.326, 7.394], [5.934, 3.531, 6.668], [3.774, 6.914, 6.098], [7.783, 3.089, 9.475], [2.578, 3.489, 10.534], [3.679, 10.073, 12.583], [7.532, 3.424, 6.61], [1.538, 6.702, 17.768], [3.947, 5.738, 8.849], [5.308, 9.598, 5.737], [4.627, 8.132, 5.386], [0.841, 7.464, 6.489], [4.285, 0.281, 5.32], [6.168, 2.927, 9.556], [4.056, 2.997, 11.06], [8.593, 0.714, 12.568], [8.239, 2.095, 11.873], [4.343, 5.45, 5.634], [10.335, 6.752, 9.154], [7.33, 8.24, 12.693], [5.297, 0.684, 10.804], [4.323, 5.337, 15.06], [1.601, 4.456, 15.478], [2.878, 5.145, 9.998], [-0.206, 8.452, 15.98], [1.712, 0.873, 5.255], [0.981, 9.12, 10.294], [9.426, 3.215, 12.155], [3.047, 3.032, 21.464], [5.89, 8.514, 18.056], [1.832, 4.864, 19.899], [8.247, 8.278, 23.419], [0.314, 8.314, 18.007], [9.544, 3.027, 23.047], [1.633, 8.28, 21.946], [4.296, 3.028, 23.049], [5.768, 10.028, 21.657], [0.655, 1.111, 18.029], [4.643, 10.204, 18.071], [8.296, 6.526, 21.461], [3.117, 9.805, 19.321], [8.247, 1.28, 23.419], [9.544, 6.527, 23.047], [9.545, 10.026, 23.048], [6.881, 1.277, 21.943], [2.995, 3.188, 19.273], [1.796, 8.227, 19.818], [8.673, 2.821, 19.448], [7.29, 9.839, 17.537], [8.296, 10.026, 21.462], [2.998, 8.28, 23.422], [5.015, 1.35, 16.813], [0.308, 1.272, 16.089], [2.998, 4.784, 23.423], [1.632, 4.78, 21.947], [2.946, 6.434, 19.272], [2.152, 1.478, 13.808], [0.188, 4.778, 23.469], [2.998, 1.281, 23.422], [8.248, 4.779, 23.42], [0.519, 6.529, 21.658], [9.514, 6.651, 17.539], [8.298, 3.028, 21.461], [5.441, 8.277, 23.467], [1.766, 9.88, 17.867], [5.769, 3.027, 21.658], [9.698, 4.531, 16.036], [4.295, 10.027, 23.048], [0.554, 4.892, 17.514], [6.974, 8.603, 19.82], [5.44, 1.277, 23.47], [8.824, 2.312, 14.642], [0.519, 3.028, 21.66], [0.519, 10.03, 21.659], [6.882, 4.777, 21.944], [2.216, 1.229, 19.675], [1.631, 1.279, 21.947], [8.602, 6.438, 19.314], [1.252, 3.046, 18.076], [6.881, 8.278, 21.944], [7.949, 3.416, 15.929], [7.269, 1.304, 19.813], [4.548, 2.406, 18.498], [3.047, 10.029, 21.463], [4.295, 6.527, 23.047], [5.768, 6.527, 21.656], [3.048, 6.53, 21.463], [7.134, 4.442, 19.728], [6.026, 4.534, 17.194], [0.19, 8.278, 23.471], [9.727, 10.132, 17.845], [6.772, 1.796, 16.138], [8.332, 10.112, 19.35], [0.785, 7.26, 13.856], [6.701, 6.528, 18.571], [0.19, 1.277, 23.471], [4.224, 7.992, 19.131], [5.44, 4.776, 23.469], [4.57, 5.076, 19.534], [10.211, 9.98, 13.914], [7.652, 7.814, 14.196], [5.628, 7.423, 16.393], [3.264, 4.27, 15.997], [7.261, 5.201, 15.038], [4.612, 0.258, 15.205], [9.643, 5.631, 12.71], [9.537, 8.222, 19.559], [-0.597, 1.293, 19.683], [2.434, 9.33, 14.954], [0.546, 2.722, 14.38], [3.016, 4.779, 17.68], [9.669, 4.687, 19.15], [9.27, 6.508, 14.865], [0.855, 8.81, 14.632], [8.724, 0.338, 15.89], [0.308, 10.176, 11.347], [8.776, 2.471, 17.524], [3.245, 0.213, 14.163], [1.539, 6.154, 12.094], [5.826, 5.815, 15.828], [3.789, 2.648, 15.91], [6.661, 2.534, 12.08]]}, "run_times": ["melt and quench of 2 cells with the learned potential PET-MAD, 64 runs (166 atoms): 2,104 to 4,694 s each on 4 vCPUs (AMD EPYC, Intel Xeon).", "r²SCAN relaxation in VASP, 128 runs (166 atoms): 551 to 18,823 s each on 16 vCPUs (AMD EPYC, Intel Xeon).", "HSE06 single point in VASP, 4 runs (166 atoms): 1,430 to 2,333 s each on 16 vCPUs (AMD EPYC, Intel Xeon)."]}